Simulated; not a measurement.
{"formula": "Ba2Mg2Bi2Sb", "space_group": "C2/m", "property": "Bader charges", "method": {"name": "r²SCAN+rVV10, with Bader's analysis of the density", "program": "our DFT code", "known_error": "In our tests on over 100 crystals, our DFT code's and VASP's mean charges of an element differed by 0.01 e in the median, and by about 0.3 e at most, in perchlorates, where our DFT code's match a calculation with all the electrons."}, "notes": ["A Bader charge is not an oxidation state: in a salt it's usually smaller, and in an alloy it also counts how the atoms share the space.", "Our own script averages the atoms' charges, and gives any maximum of the density on a bond between two like atoms of a non-metal or metalloid to those atoms.", "The values leave out spin–orbit coupling.", "The remaining notes are on the crystal's structure and ground state.", "Without spin–orbit coupling, the gap in r²SCAN+rVV10 of a compound of Pb, Bi or Po can be far wider than the real one, as it is in PbTe and Bi₂Te₃.", "r²SCAN+rVV10 can choose the wrong magnetic order, or give one to a crystal that really has none."], "structure": {"cell": {"a": 14.393, "b": 4.897, "c": 8.863, "beta": 127.56}, "sites": [["Ba", "4i", 0.4393, 0, 0.1956], ["Mg", "4i", 0.2137, 0, 0.3486], ["Bi", "4i", 0.1639, 0, 0.6327], ["Sb", "2a", 0, 0, 0]], "relaxed_in": "r²SCAN+rVV10", "starting_structure": "a calculated one from the Alexandria database"}, "values": {"mean_charges_e": {"Ba": 1.31, "Mg": 1.5, "Bi": -1.83, "Sb": -1.97}, "mean_basin_volumes_Å3": {"Ba": 31.4, "Mg": 8.2, "Bi": 57.7, "Sb": 53.1}}, "ground_state": {"method": "r²SCAN+rVV10", "program": "our DFT code", "energy_above_hull_meV_per_atom": 107, "magnetic_order": "antiferromagnetic"}, "run_times": {"this_property": ["Our DFT code, r²SCAN+rVV10 single point with Bader charges (14 atoms, 180 k-points, spin-polarised): 1.7 min on 16 vCPUs (Intel Xeon)."]}}